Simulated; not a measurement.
{"formula": "MnPt6In", "space_group": "Fm-3m", "property": "electric field gradients and quadrupole couplings", "method": {"name": "r²SCAN", "program": "dft", "known_error": "These runs use the DFT code's usual PAW data, as the ground state did."}, "notes": ["The gradients are for atoms at rest. Vzz is the tensor's principal value of largest size. A coupling is the size of eQVzz/h, for the isotope's tabulated quadrupole moment Q (Stone, IAEA, INDC(NDS)-0833, 2021).", "Spin–orbit coupling is left out, which can move the gradients at and beside Pt and In. In our tests it moved some heavy elements' by next to nothing, and Bi's in Bi₂Se₃ by over half.", "We haven't compared a gradient at Pt with measurement, so the known error doesn't cover it.", "The remaining notes are on the crystal's structure and ground state.", "r²SCAN can give a metal moments that are too large, or that the real one lacks, and can choose the wrong order."], "caution": "Some of these results are doubtful; see the notes after them.", "structure": {"cell": {"a": 7.937}, "sites": [["Mn", "4a", 0, 0, 0], ["Pt", "24d", 0, 0.25, 0.25], ["In", "4b", 0.5, 0.5, 0.5]], "relaxed_in": "r²SCAN", "starting_structure": "a calculated one, made by putting other elements into a structure from the Materials Project or the Crystallography Open Database and relaxing it with the learned potential PET-OMat"}, "values": {"sites": {"Mn": {"Vzz_1e21_V_per_m2": -0.3, "asymmetry": 0.0, "isotope": "55Mn", "quadrupole_coupling_size_MHz": 2.37, "highest_NQR_line_MHz": 0.712}, "Pt": {"Vzz_1e21_V_per_m2": -7.29, "asymmetry": 0.24, "Vzz_axis": "along ⟨100⟩"}, "In": {"Vzz_1e21_V_per_m2": 0.0}}}, "ground_state": {"method": "r²SCAN", "program": "dft", "energy_above_hull_meV_per_atom": 22, "magnetic_order": "antiferromagnetic"}, "notes_on_the_results": {"notes": ["By Löwdin's projections in the DFT code, Pt's d orbitals hold 9.02 electrons, and dxy + dx²−y² − (dxz + dyz)/2 − dz² is +0.08, with z along the axis of Vzz. These counts move charge from anions to cations, so they compare only between sites with like neighbours, and to about 0.03 electron. A positive imbalance makes Vzz more positive, but uneven p orbitals, which aren't counted, often outweigh it.", "The gradient at Pt is what is left of large parts that cancel.", "At Mn, a coarser mesh of k-points may change the gradient by up to a quarter, or by 0.04 × 10²¹ V/m² where it is small.", "The gradients are those of the magnetic state, whose order, uneven filling of the orbitals or slight distortion can give a site a gradient or an asymmetry that the structure's symmetry forbids. Where it makes a site's atoms differ, the largest is given. Vzz runs from −7.29 to −6.56 at Pt. An NQR line leaves out the hyperfine field of that order, which would split it.", "The remaining notes are on the crystal's structure and ground state.", "Another structure of this formula, one from Alexandria in space group P4/mmm, lies 17 meV per atom below the crystal."]}, "run_times": {"this_property": ["r²SCAN single point with electric field gradients (16 atoms, 768 k-points, spin-polarised): 44 s on 16 vCPUs (Intel Xeon).", "r²SCAN single point with electric field gradients on a coarser k-mesh as a check (16 atoms, 392 k-points, spin-polarised): 88 s on 4 vCPUs (Intel Xeon).", "r²SCAN single point (16 atoms, 392 k-points, spin-polarised): 46 s on 16 vCPUs (AMD EPYC).", "Together these used 30 vCPU-minutes."]}}